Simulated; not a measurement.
{"formula": "Ba4BiS2", "space_group": "Cmcm", "property": "plasma frequency and Fermi velocity", "method": {"name": "r²SCAN+rVV10", "program": "The DFT code and BoltzTraP2 26.3.1", "known_error": "In our tests on 28 metals, its plasma frequencies missed the measured ones by 13% in the median and were mostly too high, most of all in the magnets Fe and FeSn, at 1.7 and 2.6 times the measured."}, "notes": ["BoltzTraP2 interpolated the bands from 207 irreducible k-points. The sums over the Fermi surface are at 300 K, without spin–orbit coupling. The plasma frequency is Drude's, unscreened. All electrons are taken to have one mean free path λ, which isn't calculated. Correlations that make electrons heavier are left out.", "These are the figures of the magnetic order that is given, and can change much with that order.", "The remaining notes are on the crystal's structure and ground state.", "r²SCAN+rVV10 can give a metal moments that are too large, or that the real one lacks, and can choose the wrong order."], "caution": "Some of these results are doubtful; see the notes after them.", "values": {"plasma_frequency_eV": 0.33, "rms_fermi_velocity_1e5_m_per_s": 1.66, "resistivity_times_mean_free_path_1e-16_ohm_m2": 871, "lowest_plasma_frequency_eV": 0.29, "highest_plasma_frequency_eV": 0.4, "resistivity_times_mean_free_path_along_best_axis_1e-16_ohm_m2": 726, "resistivity_times_mean_free_path_along_worst_axis_1e-16_ohm_m2": null, "spin_polarisation_of_current_percent": -40}, "structure": {"cell": {"a": 4.741, "b": 14.951, "c": 15.361}, "sites": [["Ba", "4a", 0, 0, 0], ["Ba", "4c", 0, 0.4409, 0.25], ["Ba", "8f", 0, 0.2672, 0.6195], ["Bi", "4c", 0, 0.1144, 0.25], ["S", "8f", 0, 0.3673, 0.056]], "relaxed_in": "r²SCAN+rVV10", "starting_structure": "a calculated one from the Alexandria database"}, "ground_state": {"method": "r²SCAN+rVV10", "program": "dft", "energy_above_hull_meV_per_atom": 53, "magnetic_order": "ferromagnetic", "kind_of_order_is_decided_in_this_method": false}, "notes_on_the_results": {"notes": ["The plasma frequency is 0.40 eV along a, 0.29 along c and 0.29 along b, with a root mean square of 0.33.", "The resistivity times λ is 726 × 10⁻¹⁶ Ω m² along a, 845 along c and 1100 along b, with a harmonic mean of 871. A product of over 999 isn't given as a value, since it is only rough, and the k-mesh's noise can make it far too low.", "The mean plasma frequency is 0.18 eV for the majority spin and 0.28 eV for the minority spin, which add in squares. In these sums the two spins have 0.04 and 0.02 states per eV and atom, with root-mean-square velocities of 1.07 and 2.66 × 10⁵ m/s. With one relaxation time, the current's spin polarisation is 40%, in favour of the minority spin.", "In this method it has few carriers, whose number rests on a slight overlap of the bands, so these figures are only rough.", "The remaining notes are on the crystal's structure and ground state.", "The magnetic order is undecided, since a rougher run with opposed spins, which are slight within the atomic spheres, ended near or below parallel spins and wasn't followed up.", "The ground state's bands, in r²SCAN+rVV10, touch or overlap only slightly, and that functional can close a real gap.", "Spin–orbit coupling takes the ground state's density of states at the Fermi level from 0.09 to 0.06 per eV per atom."]}, "run_times": {"this_property": ["r²SCAN+rVV10 single point with band energies, 5 runs (14 atoms, 192 k-points, spin-polarised): from 43 s (bands at 40 k-points) to 1.7 min (bands at 320 k-points) on 16 vCPUs (AMD EPYC), summing to 5.7 min.", "BoltzTraP2, band interpolation and Boltzmann transport, 3 runs (14 atoms): from 3 s (8 bands, 40 irreducible k-points) to 4 s (9 bands, 96 irreducible k-points) on 4 vCPUs (AMD EPYC), summing to 10 s.", "Together these used 92 vCPU-minutes."]}}